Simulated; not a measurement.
{"formula": "Ba3GeO5", "space_group": "P4/ncc", "property": "electric field gradients and quadrupole couplings", "method": {"name": "r²SCAN", "program": "dft", "known_error": "In our tests on 74 crystals, 83 quadrupole couplings of various elements lay typically 10% from the measured ones, and within 25% four times in five, though small ones can be far off."}, "notes": ["The gradients are for atoms at rest. Vzz is the tensor's principal value of largest size. A coupling is the size of eQVzz/h, for the isotope's tabulated quadrupole moment Q (Stone, IAEA, INDC(NDS)-0833, 2021). A site's number counts its element's sites in the structure's order.", "The remaining notes are on the crystal's structure and ground state.", "The gap in r²SCAN is typically 20 to 30% too narrow, by our tests."], "values": {"sites": {"Ba1": {"Vzz_1e21_V_per_m2": -7.28, "asymmetry": 0.0, "isotope": "137Ba", "quadrupole_coupling_size_MHz": 41.6, "highest_NQR_line_MHz": 20.8}, "Ba2": {"Vzz_1e21_V_per_m2": -12.8, "asymmetry": 0.11, "isotope": "137Ba", "quadrupole_coupling_size_MHz": 72.9, "highest_NQR_line_MHz": 36.5}, "Ge": {"Vzz_1e21_V_per_m2": -2.65, "asymmetry": 0.0, "isotope": "73Ge", "quadrupole_coupling_size_MHz": 12.6, "highest_NQR_line_MHz": 2.09}, "O1": {"Vzz_1e21_V_per_m2": 1.18, "asymmetry": 0.0, "Vzz_axis": "along c (towards a neighbouring Ba)", "isotope": "17O", "quadrupole_coupling_size_MHz": 0.731, "highest_NQR_line_MHz": 0.219}, "O2": {"Vzz_1e21_V_per_m2": 7.64, "asymmetry": 0.19, "Vzz_axis": "towards a neighbouring Ge", "isotope": "17O", "quadrupole_coupling_size_MHz": 4.73, "highest_NQR_line_MHz": 1.41}}}, "structure": {"origin_choice": 2, "cell": {"a": 7.339, "c": 11.675}, "sites": [["Ba", "4c", 0.25, 0.25, -0.0009], ["Ba", "8f", 0.066, 0.934, 0.25], ["Ge", "4b", 0.75, 0.25, 0], ["O", "4c", 0.25, 0.25, 0.2752], ["O", "16g", 0.0985, 0.6356, 0.4074]], "relaxed_in": "r²SCAN", "starting_structure": "a calculated one from the Materials Project"}, "ground_state": {"method": "r²SCAN", "program": "dft", "energy_above_hull_meV_per_atom": 0, "magnetic_order": "none"}, "notes_on_the_results": {"notes": ["By Löwdin's projections, O1's p orbital along the axis of Vzz holds 1.66 electrons, and the two across it 1.67 each on average; O2's p orbital along the axis of Vzz holds 1.54 electrons, and the two across it 1.74 each on average. These counts move charge from anions to cations, so they compare only between sites with like neighbours, and to about 0.03 electron. In our tests such counts followed large changes of a gradient, but not always those of about 10%."]}, "run_times": {"this_property": ["r²SCAN single point with electric field gradients (36 atoms, 64 k-points): 17 s on 16 vCPUs (AMD EPYC).", "r²SCAN single point (36 atoms, 64 k-points): 19 s on 16 vCPUs (AMD EPYC).", "Together these used 9.6 vCPU-minutes."]}}